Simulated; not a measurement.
{"material": "amorphous SiO₂/largely crystalline HfO₂ with an oxide layer of 50% Cs and 50% Gd", "family": "dipole layers between amorphous silica and largely crystalline hafnia", "design": {"dopant": "Gd", "codopant": "Cs", "share": 50}, "added_cations_1e14_per_cm2": {"Cs": 3.63, "Gd": 3.63}, "method": "Learned potentials made this structure. NEP89 quenched the two films, and PET-MAD relaxed them, and then, with every mass set to 25 u, melted the middle of the stack at 5000 K, held it at 3200 K for 4.5 ps, cooled it to 1400 K in 9 ps and then to 100 K, and relaxed it. r²SCAN in VASP at 420 eV (PAW, Γ point, dipole correction) then relaxed it for up to 12 steps, towards 0.12 eV/Å. Atoms tagged 0 stayed where the potentials put them, and those tagged 2 moved as one body. A threshold shift is the vacuum step of a blank, which is the same stack with a layer of HfO₂, less this stack's. The learned potential is poor for open 4f shells, so it melted Y in place of Gd, and only the DFT relaxation tells the two apart. There Gd is trivalent, with its 4f electrons held in the core, so their levels are left out of the gap. Our DFT code has no PAW file of Eu, Gd or Yb with 4f in the core, so VASP calculated these cells. The undoped ones are our DFT code's.", "check_against_measurements": "This method missed its check: for six elements, differences between mean shifts were 0.32 V off, where 0.25 was allowed and predicting no change gives 0.44. That supports a large change's direction, and not its size. The other quantities are unchecked. No measured shift was compared for Cs. Measured with Gd alone, in other stacks: about −0.35 V from a cap of unknown dose, though +0.11 V without the gate's silicon overlayer (Caraveo-Frescas et al., Applied Physics Letters, 2012).", "limits": "There is no silicon channel, gate metal or fixed charge, and the layer was put at the interface by hand. The potentials have no explicit long-range electrostatics. PET-MAD's energies favour large dipoles more than r²SCAN's do, so it probably exaggerates differences between layers. The slab's free faces can set its gap. The melt's height is fixed by an assumed volume for each oxide, which the added thickness mostly repeats.", "note": "This is one small glass. Its step scatters from glass to glass by 0.6 to 1.2 V, depending on the layer, so only the mean of many is a prediction. A state's shares are of its weight inside VASP's PAW spheres, and another division would give other shares.", "zero_of_the_shifts": "The blank only adds HfO₂ to HfO₂, which should shift nothing, yet its vacuum step lies 0.26 ± 0.05 V from that of the stack with no layer, for an unknown cause. So the zero of these shifts is unsure by about that much, and those from the blank were mostly more negative than the measured ones.", "threshold_shift_of_all_cells_V": {"mean": -1.103, "standard_error": 0.09, "cells": 126, "mean_from_the_stack_with_no_layer": -0.842}, "r2SCAN": {"vacuum_step_hafnia_less_silica_eV": -0.997, "slab_gap_eV": 4.002, "highest_filled_state_shares": {"O": 0.93, "Si": 0.01, "Hf": 0.01, "Gd": 0.03, "Cs": 0.03}, "lowest_empty_state_shares": {"O": 0.3, "Si": 0.07, "Hf": 0.12, "Gd": 0.4, "Cs": 0.11}, "threshold_shift_V": -0.828, "largest_force_left_eV_per_angstrom": 1.23, "dopants": {"Cs": {"effective_coordination_number": 5.42, "oxygen_bond_angstrom": 3.125, "share_of_its_oxygens_on_Si": 0.57, "share_of_its_oxygens_on_Hf": 0.38}, "Gd": {"effective_coordination_number": 4.78, "oxygen_bond_angstrom": 2.265, "share_of_its_oxygens_on_Si": 0.14, "share_of_its_oxygens_on_Hf": 0.71}}, "Si_O_Si_bridges": 47, "oxygens_on_one_Si": 3, "O_O_bonds": 0}, "structure_from_the_learned_potentials": {"cell_angstrom": [10.5, 10.5, 30.0], "elements": "O Si O O O O O O Si Si O O O Si O O O Si O O Si O O O Si Si O Si Si Si Si O O O O O O Si Si O Si O Si O O O O O Si Si O O O Si O O O Si O O Si O Si O O Si Si O O O O O Hf O O O Hf O O O O O O O O O Hf O Hf O O O O O O O Hf O O O O O Hf O Hf O O O Hf O Hf Hf Hf O O O Hf O Hf Hf O O O Hf Hf O Hf O Hf O O Hf O O O Hf O Hf Hf Hf O Hf O O Gd O O Gd O Gd O Gd O O O Cs Cs O Cs Cs", "tags": "1100001100011111010100011011000110001000100101011100010010010101011010002121112222112222121221221112211112122222121211112112212221221111121221111111111111111111", "positions_angstrom": [[0.956, 6.078, 16.175], [0.754, 1.193, 9.4], [7.84, 9.416, 5.82], [8.157, 5.403, 7.61], [1.144, 0.239, 6.067], [3.814, 4.537, 5.808], [6.31, 8.652, 10.494], [6.43, 0.862, 9.958], [5.002, 1.686, 6.342], [2.759, 5.348, 6.77], [5.724, 2.92, 5.597], [3.702, 1.61, 11.603], [4.172, 10.003, 10.15], [3.074, 0.178, 11.152], [7.399, 4.535, 11.805], [7.944, 8.334, 12.384], [7.448, 3.324, 9.118], [8.966, 4.942, 11.572], [1.737, 1.59, 8.189], [1.957, 3.359, 12.377], [8.158, 5.497, 5.982], [0.932, 2.723, 5.869], [3.029, 6.828, 6.189], [9.279, 4.968, 9.983], [9.426, 8.043, 11.844], [9.995, 9.21, 8.873], [9.747, 8.511, 10.316], [0.522, 2.691, 11.952], [6.322, 9.556, 6.386], [4.019, 7.942, 6.804], [8.679, 4.283, 8.66], [5.263, 5.711, 10.139], [5.917, 6.444, 12.274], [1.177, 5.092, 6.669], [6.14, 9.698, 8.004], [0.122, 8.522, 5.824], [0.297, 1.218, 12.662], [4.744, 5.787, 8.666], [5.435, 4.437, 6.051], [9.903, 0.354, 8.922], [5.747, 4.828, 11.444], [5.652, 0.36, 5.726], [0.051, 3.935, 6.447], [4.548, 4.2, 12.503], [9.838, 3.474, 7.842], [5.479, 3.279, 10.493], [8.956, 8.503, 7.86], [1.683, 0.244, 10.321], [0.903, 10.242, 13.181], [6.136, 2.38, 9.324], [4.578, 7.365, 8.241], [5.369, 8.294, 5.972], [9.338, 4.465, 5.493], [6.298, 8.04, 12.072], [8.583, 6.984, 5.582], [2.973, 9.179, 6.714], [0.374, 2.455, 10.347], [1.333, 9.26, 6.671], [5.412, 1.902, 7.888], [9.855, 3.776, 12.335], [9.041, 8.372, 6.238], [5.528, 8.952, 13.104], [1.845, 1.586, 6.569], [10.486, 8.927, 12.751], [5.596, 4.886, 7.613], [3.536, 2.873, 12.647], [5.75, 9.884, 9.606], [3.397, 1.702, 6.16], [9.584, 6.405, 12.057], [3.217, 5.222, 8.353], [0.969, 8.95, 8.227], [6.674, 5.241, 5.352], [6.572, 7.781, 24.221], [9.621, 4.241, 19.052], [0.028, 6.042, 24.594], [1.842, 10.284, 17.547], [8.192, 9.514, 19.16], [9.478, 6.017, 20.941], [2.47, 9.538, 24.642], [5.275, 9.53, 24.591], [2.788, 4.283, 22.818], [0.069, 4.294, 22.631], [6.707, 2.504, 20.666], [4.202, 2.634, 20.903], [2.47, 6.033, 24.636], [8.044, 0.784, 22.83], [6.57, 0.782, 24.218], [7.716, 9.535, 24.648], [0.418, 4.228, 20.522], [0.075, 0.785, 22.634], [6.699, 6.066, 20.703], [0.02, 2.546, 24.585], [2.794, 0.783, 22.827], [3.619, 2.481, 17.189], [5.325, 7.775, 22.633], [8.047, 7.788, 22.837], [3.183, 2.755, 19.045], [7.081, 4.285, 18.909], [9.645, 0.777, 18.973], [5.318, 4.28, 22.625], [2.464, 2.538, 24.637], [4.015, 0.728, 19.132], [5.57, 0.755, 20.474], [9.42, 9.551, 20.967], [5.691, 4.292, 20.515], [0.077, 7.799, 22.642], [1.76, 4.42, 18.799], [8.041, 4.289, 22.825], [3.908, 6.032, 23.108], [7.711, 2.535, 24.636], [9.159, 6.038, 23.121], [1.32, 4.287, 24.214], [2.907, 9.481, 19.076], [5.324, 0.777, 22.63], [4.166, 9.449, 20.957], [5.273, 6.026, 24.587], [5.586, 7.819, 20.466], [1.464, 9.626, 20.48], [0.372, 7.754, 20.575], [8.223, 6.041, 19.186], [5.269, 2.533, 24.584], [8.905, 9.427, 17.127], [1.474, 2.344, 20.226], [1.326, 7.788, 24.225], [1.321, 0.787, 24.219], [4.161, 6.109, 20.983], [3.91, 9.534, 23.113], [7.716, 6.031, 24.646], [9.154, 2.538, 23.111], [4.326, 4.493, 18.988], [0.026, 9.546, 24.605], [3.905, 2.534, 23.107], [6.697, 9.531, 20.684], [9.55, 7.802, 19.122], [9.472, 2.52, 20.968], [8.203, 2.52, 19.136], [8.71, 2.528, 17.149], [6.566, 4.282, 24.213], [0.256, 0.776, 20.607], [9.163, 9.538, 23.125], [2.795, 7.786, 22.83], [2.953, 6.076, 19.364], [1.513, 6.01, 20.808], [4.175, 7.791, 18.89], [10.477, 7.686, 17.099], [1.631, 7.635, 18.821], [0.934, 10.338, 14.79], [10.495, 4.339, 16.967], [3.704, 2.309, 14.135], [10.043, 0.8, 16.775], [0.85, 2.463, 16.175], [2.574, 1.339, 15.771], [2.43, 9.997, 12.543], [8.894, 6.076, 17.249], [7.03, 0.753, 18.883], [2.456, 6.548, 13.415], [5.937, 3.786, 16.124], [7.021, 7.795, 18.867], [6.894, 1.085, 12.831], [6.452, 8.149, 15.816]]}, "structure_after_r2SCAN": {"cell_angstrom": [10.5, 10.5, 30.0], "elements": "O Si O O O O O O Si Si O O O Si O O O Si O O Si O O O Si Si O Si Si Si Si O O O O O O Si Si O Si O Si O O O O O Si Si O O O Si O O O Si O O Si O Si O O Si Si O O O O O Hf O O O Hf O O O O O O O O O Hf O Hf O O O O O O O Hf O O O O O Hf O Hf O O O Hf O Hf Hf Hf O O O Hf O Hf Hf O O O Hf Hf O Hf O Hf O O Hf O O O Hf O Hf Hf Hf O Hf O O Gd O O Gd O Gd O Gd O O O Cs Cs O Cs Cs", "tags": "1100001100011111010100011011000110001000100101011100010010010101011010002121112222112222121221221112211112122222121211112112212221221111121221111111111111111111", "positions_angstrom": [[1.81, 6.678, 15.617], [0.757, 1.174, 9.393], [7.84, 9.416, 5.82], [8.157, 5.403, 7.61], [1.144, 0.239, 6.067], [3.814, 4.537, 5.808], [6.43, 8.666, 10.44], [6.439, 0.868, 9.961], [5.002, 1.686, 6.342], [2.759, 5.348, 6.77], [5.724, 2.92, 5.597], [3.587, 1.744, 11.179], [4.205, 9.953, 10.079], [3.096, 0.219, 10.99], [7.472, 4.515, 11.808], [8.027, 8.428, 12.412], [7.448, 3.324, 9.118], [9.029, 4.955, 11.568], [1.737, 1.59, 8.189], [2.063, 3.364, 12.331], [8.158, 5.497, 5.982], [0.932, 2.723, 5.869], [3.029, 6.828, 6.189], [9.308, 4.962, 9.974], [9.486, 8.069, 11.83], [9.995, 9.21, 8.873], [9.756, 8.496, 10.294], [0.614, 2.718, 11.959], [6.322, 9.556, 6.386], [4.019, 7.942, 6.804], [8.679, 4.283, 8.66], [5.368, 5.747, 10.093], [6.098, 6.495, 12.212], [1.177, 5.092, 6.669], [6.14, 9.698, 8.004], [0.122, 8.522, 5.824], [0.377, 1.259, 12.719], [4.744, 5.787, 8.666], [5.435, 4.437, 6.051], [9.903, 0.354, 8.922], [5.849, 4.898, 11.405], [5.652, 0.36, 5.726], [0.051, 3.935, 6.447], [4.531, 4.388, 12.333], [9.838, 3.474, 7.842], [5.535, 3.29, 10.517], [8.956, 8.503, 7.86], [1.653, 0.137, 10.248], [1.03, 10.255, 13.088], [6.142, 2.376, 9.324], [4.578, 7.365, 8.241], [5.369, 8.294, 5.972], [9.338, 4.465, 5.493], [6.406, 8.1, 12.014], [8.583, 6.984, 5.582], [2.973, 9.179, 6.714], [0.413, 2.418, 10.368], [1.333, 9.26, 6.671], [5.412, 1.902, 7.888], [9.948, 3.81, 12.332], [9.041, 8.372, 6.238], [5.536, 9.009, 12.966], [1.845, 1.586, 6.569], [10.6, 8.961, 12.657], [5.596, 4.886, 7.613], [3.685, 2.939, 12.323], [5.791, 9.884, 9.591], [3.397, 1.702, 6.16], [9.596, 6.434, 12.045], [3.217, 5.222, 8.353], [0.969, 8.95, 8.227], [6.674, 5.241, 5.352], [7.347, 8.318, 23.548], [10.323, 4.715, 18.392], [0.804, 6.579, 23.922], [2.727, 10.433, 16.893], [8.892, 10.034, 18.538], [10.251, 6.554, 20.248], [3.246, 10.075, 23.969], [6.05, 10.066, 23.918], [3.564, 4.82, 22.145], [0.845, 4.831, 21.959], [7.411, 3.074, 20.001], [4.94, 3.154, 20.276], [3.246, 6.569, 23.963], [8.82, 1.321, 22.158], [7.346, 1.318, 23.545], [8.492, 10.071, 23.975], [1.128, 4.764, 19.863], [0.851, 1.322, 21.962], [7.472, 6.598, 20.107], [0.796, 3.082, 23.913], [3.57, 1.32, 22.154], [4.021, 2.982, 16.581], [6.101, 8.312, 21.96], [8.823, 8.325, 22.164], [3.862, 3.269, 18.473], [7.785, 4.896, 18.287], [10.349, 1.379, 18.218], [6.093, 4.817, 21.952], [3.24, 3.074, 23.964], [4.725, 1.26, 18.509], [6.295, 1.295, 19.823], [10.15, 10.141, 20.311], [6.412, 4.87, 19.863], [0.853, 8.336, 21.969], [2.455, 4.965, 18.178], [8.817, 4.826, 22.152], [4.684, 6.569, 22.435], [8.487, 3.071, 23.964], [9.935, 6.575, 22.448], [2.096, 4.823, 23.542], [3.718, 9.922, 18.526], [6.099, 1.314, 21.957], [4.922, 9.962, 20.321], [6.049, 6.562, 23.914], [6.364, 8.316, 19.847], [2.173, 10.201, 19.797], [1.141, 8.298, 19.921], [8.998, 6.588, 18.532], [6.045, 3.07, 23.911], [9.354, 9.908, 16.552], [2.173, 2.874, 19.581], [2.102, 8.325, 23.552], [2.097, 1.324, 23.547], [4.936, 6.6, 20.333], [4.686, 10.07, 22.441], [8.492, 6.568, 23.973], [9.93, 3.075, 22.439], [5.027, 4.981, 18.34], [0.802, 10.083, 23.933], [4.68, 3.071, 22.434], [7.413, 10.059, 20.042], [10.327, 8.415, 18.48], [10.193, 3.049, 20.317], [8.845, 3.106, 18.506], [8.972, 3.114, 16.477], [7.342, 4.819, 23.54], [0.916, 1.316, 19.909], [9.939, 10.075, 22.453], [3.571, 8.323, 22.157], [3.684, 6.574, 18.753], [2.264, 6.517, 20.193], [4.965, 8.251, 18.283], [11.375, 8.436, 16.437], [2.429, 8.143, 18.279], [1.122, 10.242, 14.691], [11.274, 4.934, 16.328], [4.145, 2.219, 13.633], [10.137, 1.397, 15.945], [1.285, 2.818, 15.586], [3.005, 1.549, 15.384], [2.551, 10.116, 12.446], [9.701, 6.637, 16.652], [7.732, 1.291, 18.294], [2.959, 6.873, 12.995], [6.356, 4.274, 15.504], [7.781, 8.289, 18.289], [6.864, 1.126, 12.889], [7.22, 8.175, 15.402]]}, "run_times": ["melt and quench of 2 cells with the learned potential PET-MAD, 64 runs (160 atoms): 2,176 to 5,678 s each on 4 vCPUs (AMD EPYC, Intel Xeon).", "r²SCAN relaxation in VASP, 126 runs (160 atoms): 1,190 to 7,216 s each on 16 vCPUs (AMD EPYC, Intel Xeon).", "HSE06 single point in VASP, 4 runs (160 atoms): 1,273 to 1,780 s each on 16 vCPUs (AMD EPYC, Intel Xeon)."]}